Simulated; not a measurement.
{"property": "how strain changes a hop's barrier", "host": "polar orthorhombic HfO2", "formula": "HfO2", "defect": "an interstitial Al", "symbol": "Al_i", "method": "Plane-wave PAW DFT, in a supercell of 144 sites with one k-point away from Γ, Gaussian smearing of 0.01 eV and no symmetry, at 0 K and without vibrations, dispersion or spin–orbit coupling. The starts are the lowest form and the highest saddle of the lowest path for long-range travel that a search with elastic bands had found in r²SCAN, without strain and with an older build. r²SCAN relaxed the atoms to 0.005 eV/Å without strain, and to 0.01 at each strain of the series. The saddle, to twice those forces, came from a minimum-mode search that tested its curvature and order once but not its ends, and was mostly followed by relaxations across that mode and our own Newton steps along it. HSE06 and PBEsol each moved the atoms again, without strain. Each method has its own lattice and elastic constants, and its cutoff's middle is 570 eV in r²SCAN, 510 eV in HSE06 and 510 eV in PBEsol. Each relaxed cell was searched for lower electronic states. A strained one starts from the unstrained structure and magnetic order, so another form may come lower under strain. Dipoles come from the stress less the perfect supercell's, averaged over the defect's own symmetry. Charged formation energies have Kumagai and Oba's correction, with r²SCAN's static permittivity and its slope in the strain. Their dipoles take the band edge's own slope, in place of the program's estimated offset. A barrier is a plain difference of energies.", "known_error": "This kind missed its check against measurements. The main methods missed five measured migration volumes, all small, by 93% of their mean size on average. Only one was in a host with a gap, germanium, where r²SCAN has the right sign but over twice the size. No saddle's anisotropy was checked. A migration volume can depend on the supercell's size, mostly in oxides and Ge. In r²SCAN a larger supercell changed 13 of 77 migration volumes by over 10% and 0.5 Å³, with a median of 19% among those. Ten of them were among the 32 in oxides, and two among the five in Ge.", "definitions": "Strain and stress are positive in tension. The conventional cell's a lies along x and its b in the plane of x and y, and tensors are listed as xx, yy, zz, yz, xz and xy. The elastic dipole is minus the formation energy's slope in the strain, with the atoms' chemical potentials fixed. The relaxation volume is that energy's slope in the pressure, where 1 Å³ is 6.24 meV/GPa. It's the crystal's change of volume at a fixed number of sites. An atom's listed neighbours are only its nearest, and may leave out bonds that are over about a tenth longer. A charged defect's values depend on where its electrons go, and have the Fermi level tied to the valence band's top unless they name the conduction band. Where a strain splits either edge, dipoles and slopes take its mean. The barrier is the saddle's energy over the lowest form's, which needn't lie beside it, and leaves out the defect's formation. The migration dipole is the saddle's less the mean over the lowest form's orientations, and a positive migration volume means that pressure raises the barrier. Under biaxial strain the crystal is a film on the named plane with a free face, and under uniaxial stress a bar along the named direction with free sides, both by linear elasticity.", "notes": ["This charge needn't be the stable one at a given Fermi level.", "The series changes the barrier by more than the margin at which the search met another form. No such rival was strained, so at the larger strains this needn't be the barrier to travel.", "Without strain, one such path runs only along one line, or any equivalent one, and the search found none as low that spreads further.", "At a volume change of +1.5% in r²SCAN, the saddle may have changed its form, as an atom moved 0.29 Å and its energy is 30 meV lower than the stresses account for.", "At a biaxial strain of +1% in r²SCAN, the saddle may have changed its form, as an atom moved 0.28 Å and its energy is 32 meV lower than the stresses account for.", "At a uniaxial strain of +1% in r²SCAN, the saddle may have changed its form, as an atom moved 0.28 Å and its energy is 46 meV lower than the stresses account for.", "In r²SCAN the migration volume is 3.6 Å³ by the energies at the two pressures, against 1.9 by the stress, so it's unsure or changes quickly with the volume."], "host_crystal": {"space_group": "Pca2_1", "a_b_c_Å": {"r²SCAN": [5.246, 5.03, 5.059], "HSE06": [5.245, 5.034, 5.061], "PBEsol": [5.228, 5.018, 5.042]}, "volume_per_atom_Å3": {"r²SCAN": 11.12, "HSE06": 11.14, "PBEsol": 11.02}, "bulk_modulus_GPa": {"r²SCAN": 223, "HSE06": 222, "PBEsol": 222}, "elastic_constants_in_r²SCAN_GPa": {"C11": 391, "C12": 149, "C13": 112, "C22": 419, "C23": 134, "C33": 411, "C44": 98, "C55": 94, "C66": 138}, "band_gap_eV": {"r²SCAN": 4.94, "HSE06": 6.09, "PBEsol": 4.34}, "gap_under_pressure_meV_per_GPa": {"r²SCAN": 11.1, "HSE06": 8.8, "PBEsol": 11.4}}, "lowest_form": {"charge": 1, "net_spin_μB": 0, "structure_in_r²SCAN": {"point_group_within_0.1_Å": "1", "in_words": "One Al lies between the sites, with 5 O at 1.79 to 1.97 Å. The host's other largest moves are O by 0.37 Å, Hf by 0.33 Å, Hf by 0.33 Å and O by 0.33 Å.", "nearest_atoms_Å": ["Al 0.00 0.00 0.00", "O 1.21 0.84 -1.01", "O -0.64 -1.20 -1.32", "O -1.33 1.20 -0.68", "O -0.09 1.20 1.50", "O -0.96 -1.31 1.12", "Hf -2.58 -0.43 -0.11", "Hf 0.43 2.60 -0.14", "O 1.94 -2.08 1.28"]}, "Bader_charges_and_volumes_in_r²SCAN": "Al +1.86 e and 5.5 Å³; the perfect host's Hf +2.74 e and 9.8 Å³; the perfect host's O -1.37 e and 11.8 Å³", "elastic_dipole_eV": {"r²SCAN": [21.3, 11.6, 12.8, -2.1, 3.9, -1.2], "HSE06": [21.5, 11.4, 12.9, -2.0, 3.9, -1.4], "PBEsol": [20.0, 11.0, 12.4, -2.0, 3.8, -0.9]}, "relaxation_volume_Å3": {"r²SCAN": 11.1, "HSE06": 11.3, "PBEsol": 10.5}, "relaxation_volume_with_the_Fermi_level_at_the_conduction_band_Å3": {"r²SCAN": 12.9, "HSE06": 12.7, "PBEsol": 12.3}}, "saddle": {"charge": 1, "net_spin_μB": 0, "structure_in_r²SCAN": {"point_group_within_0.1_Å": "1", "in_words": "One Al lies between the sites, with 3 O at 1.75 to 1.85 Å and 1 Hf at 2.50 Å. The host's other largest moves are Hf by 0.66 Å, O by 0.52 Å, Hf by 0.39 Å and O by 0.37 Å.", "nearest_atoms_Å": ["Al 0.00 0.00 0.00", "O -0.46 1.38 0.97", "O 0.68 -1.65 -0.05", "O 0.83 0.96 -1.34", "Hf -1.74 -0.48 1.73", "Hf 2.12 -0.68 -1.27"]}, "Bader_charges_and_volumes_in_r²SCAN": "Al +2.39 e and 4.0 Å³", "elastic_dipole_eV": {"r²SCAN": [23.9, 15.1, 14.8, 2.1, -8.2, -2.1], "HSE06": [37.8, 14.4, 20.2, -1.1, -12.4, -1.9], "PBEsol": [23.6, 14.4, 13.7, 2.0, -8.3, -2.1]}, "relaxation_volume_Å3": {"r²SCAN": 13.0, "HSE06": 18.1, "PBEsol": 12.4}, "relaxation_volume_with_the_Fermi_level_at_the_conduction_band_Å3": {"r²SCAN": 14.8, "HSE06": 19.5, "PBEsol": 14.3}}, "hop": {"largest_moves_between_its_ends": "Al by (-1.2, 0.1, -2.4) Å", "barrier_eV": {"r²SCAN": 2.15, "HSE06": 2.19, "PBEsol": 2.1}, "migration_dipole_eV": {"r²SCAN": [2.6, 3.6, 2.0, 2.1, -8.2, -2.1], "HSE06": [16.3, 3.0, 7.4, -1.1, -12.4, -1.9], "PBEsol": [3.6, 3.4, 1.3, 2.0, -8.3, -2.1]}, "migration_volume_Å3": {"r²SCAN": 1.9, "HSE06": 6.8, "PBEsol": 1.9}, "slopes_of_the_barrier": {"meV_per_%_of_biaxial_strain": {"(0 0 1)": {"r²SCAN": -50, "HSE06": -150, "PBEsol": -62}}, "meV_per_%_of_strain_under_uniaxial_stress": {"[1 0 0]": {"r²SCAN": -11, "HSE06": -142, "PBEsol": -23}}}, "classical_rates_with_an_assumed_prefactor_of_1e13_per_s": {"at_400_°C": {"log10_of_hops_per_s": {"r²SCAN": -3.1, "HSE06": -3.4, "PBEsol": -2.7}, "factor_at_1_GPa_of_pressure": {"r²SCAN": 0.81, "HSE06": 0.48, "PBEsol": 0.81}, "range_of_the_methods_in_decades": 0.7}}}, "agreement_of_the_methods": "Each of the defect's volumes and slopes has 3 methods. Of the 7 that aren't close to zero, they agree on every sign, and their range is a median 32% of the largest size.", "series_in_r²SCAN": {"hydrostatic_pressure": {"volume_change_%": [-1.5, 0.0, 1.5], "pressure_GPa": [3.49, 0.0, -3.19], "lowest_form": {"mean_distance_from_Al_to_its_5_nearest_O_Å": [1.896, 1.902, 1.907]}, "saddle": {"mean_distance_from_Al_to_its_3_nearest_O_Å": [1.793, 1.796, 1.812]}, "barrier_eV": [2.181, 2.152, 2.03]}, "biaxial_strain_on_(0 0 1)": {"strain_%": [-2.0, -1.0, 0.0, 1.0, 2.0], "stress_GPa": [-10.48, -5.03, 0.0, 4.53, 8.4], "volume_change_per_unit_strain": 1.4, "lowest_form": {"mean_distance_from_Al_to_its_5_nearest_O_Å": [1.892, 1.897, 1.902, 1.906, 1.911]}, "saddle": {"mean_distance_from_Al_to_its_3_nearest_O_Å": [1.782, 1.788, 1.796, 1.819, 1.83]}, "barrier_eV": [2.172, 2.181, 2.152, 2.01, 1.814]}, "uniaxial_stress_along_[1 0 0]": {"strain_%": [-1.0, 0.0, 1.0], "stress_GPa": [-3.38, 0.0, 3.15], "volume_change_per_unit_strain": 0.52, "lowest_form": {"mean_distance_from_Al_to_its_5_nearest_O_Å": [1.903, 1.902, 1.9]}, "saddle": {"mean_distance_from_Al_to_its_3_nearest_O_Å": [1.796, 1.796, 1.811]}, "barrier_eV": [2.151, 2.152, 2.023]}}, "run_times": ["r²SCAN relaxation and search for lower states of the perfect supercell, in the DFT code (144 atoms): 171 s on 16 vCPUs (AMD EPYC).", "r²SCAN relaxation and search for lower states, in the DFT code (145 atoms): 512 s on 16 vCPUs (Intel Xeon).", "r²SCAN relaxations and searches for lower states under strain of the perfect supercell, in the DFT code, 3 runs (144 atoms): 252 to 462 s each on 16 vCPUs (AMD EPYC).", "r²SCAN relaxations and searches for lower states under strain, in the DFT code (145 atoms): 2,397 s on 16 vCPUs (AMD EPYC).", "r²SCAN saddle search and search for lower states, in the DFT code (145 atoms): 1,448 s on 16 vCPUs (Intel Xeon).", "r²SCAN saddle searches and searches for lower states under strain, in the DFT code (145 atoms): 6,774 s on 16 vCPUs (Intel Xeon).", "HSE06 relaxation and search for lower states of the perfect supercell, in the DFT code (144 atoms): 43 s on one H200.", "HSE06 relaxation and search for lower states, in the DFT code (145 atoms): 42 s on one H200.", "HSE06 saddle search and search for lower states, in the DFT code (145 atoms): 123 s on one H200.", "PBEsol relaxation and search for lower states of the perfect supercell, in the DFT code (144 atoms): 105 s on 8 vCPUs (AMD EPYC).", "PBEsol relaxation and search for lower states, in the DFT code (145 atoms): 162 s on 8 vCPUs (AMD EPYC).", "PBEsol saddle search and search for lower states, in the DFT code (145 atoms): 426 s on 8 vCPUs (AMD EPYC)."]}